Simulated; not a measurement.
{"formula": "Sr2(NO3)(OH)3", "space_group": "P-62m", "property": "point defect", "of": {"defect": "O vacancy", "site": ["O", "3g", 0.4543, 0, 0.5]}, "method": {"name": "r²SCAN supercell at one k-point, searched from several starting structures in PBEsol, corrected for its size, and set against HSE06's band edges", "program": "VASP 6.6.1, with our DFT code for the band edges and the permittivity, and pydefect 0.10.1 for the correction", "known_error": "Seven anion vacancies' levels were 0.6 eV from measured ones on average; formation energies were 0.5 eV off for Schottky and Frenkel pairs, nearly all in halides, and a like calculation of neutral oxygen vacancies was 0.8 eV off."}, "notes": ["Charges from +2 to 0 were calculated, in a supercell of 72 atoms whose images lie 9.7 Å apart. There, at one mean-value k-point, away from Γ, VASP relaxed nine defect structures with PBEsol, and then, with r²SCAN, the best at each charge that the defect held. A relaxation stops, often at its first step in the second functional, once it is predicted to gain under 4 meV more in the first or 8 meV in the second, and that gain is counted. One that runs out of steps may have up to 50 meV left. The size correction (after Kumagai and Oba) uses a static permittivity of 7.8 to 8.8 by axis. Of two sites it is on the one that is lowest at a charge of +2, by 0.99 eV in PBEsol. Its other charges were started only there, and on another site its levels may differ.", "Only the nearest neighbours are listed, so longer bonds may be left out.", "The remaining notes are on the crystal's structure and ground state.", "The gap in r²SCAN is typically 20 to 30% too narrow, by our tests."], "caution": "Some of these results are doubtful; see the notes after them.", "values": {"stable_charges": null, "transition_levels": null, "formation_energy_with_fermi_level_at_valence_band_top_eV": null, "formation_energy_with_fermi_level_in_mid_gap_eV": null}, "structure": {"cell": {"a": 6.596, "c": 3.555}, "sites": [["Sr", "2c", "1/3", "2/3", 0], ["N", "1a", 0, 0, 0], ["H", "3g", 0.3082, 0, 0.5], ["O", "3f", 0.8102, 0, 0], ["O", "3g", 0.4543, 0, 0.5]], "relaxed_in": "r²SCAN", "starting_structure": "a measured one from the Crystallography Open Database"}, "ground_state": {"method": "r²SCAN", "program": "our DFT code", "energy_above_hull_meV_per_atom": 0, "magnetic_order": "none"}, "notes_on_the_results": {"notes": ["The band edges are HSE06's, by our DFT code, 4.7 eV apart. Aligned by the mean electrostatic potential, HSE06's valence-band top lies 0.85 eV below r²SCAN's, and its conduction-band bottom 0.59 eV above r²SCAN's, whose gap is 3.30 eV with the supercell's settings. Unless it is said below, a deep level stays put while those edges move, so its depth changes by that edge's shift.", "The defect's levels aren't settled, since the perfect crystal itself may gain by the distortion that the defect sets off.", "What follows is what came out all the same, and none of it is settled. As the Fermi level rises through the gap, the defect's charge goes from +2 to 0. (+2/0) lies 2.69 eV above the valence-band top and 2.06 eV below the conduction-band bottom. It takes more than one electron at once (negative U), and there the charge +1 lies 0.40 eV higher.", "At a charge of +2, one H atom nearby moves 3.6 Å, into the empty site, and then has 1 O at 1.00 Å. At a charge of 0, one H atom nearby moves 3.9 Å, into the empty site, and then has 1 O at 0.97 Å.", "Formation energy, not settled: 2.43 eV with the Fermi level in mid-gap (−2.32 eV at the valence-band top and 3.06 eV at the conduction-band bottom), with a chemical potential, counted from the element at 0 K, of −0.61 eV for O, in equilibrium with N₂ gas at 1000 K and 1 bar, solid Sr(OH)₂ from the Materials Project and solid SrO from the Materials Project. By these energies the crystal can't form from H₂, N₂ and O₂ at 1000 K and 1 bar (−0.71 eV for H, −1.03 eV for N and −1.10 eV for O), so the growth that needs the least of those gases is taken, whether or not it is the best. Where the energy is below zero, the defect would form until it had moved the Fermi level.", "At a charge of +1 the defect can capture an electron from the conduction-band bottom, which frees 2.46 eV. Its luminescence isn't settled, since its levels aren't, so these numbers are only for information. The atoms then move, by 5.0 amu^½ Å in mass-weighted distance, and give 2.00 eV to phonons, so the emission peaks at 0.45 eV. Of that relaxation, 0.42 eV is the correction for the cell's size, mostly for the ions' polarisation beyond it. The motion and its forces are only those within the cell. By the forces that set off that motion, the phonons' mean energy is 64 meV, and so the Huang–Rhys factor is 31. That makes the band 0.84 eV wide at half its height in the cold, and 0.92 eV at 300 K. The two states' parabolas cross 0.03 eV up, which is the classical barrier to capture without light. Any error in HSE06's gap passes into these energies. This capture is at the level (+1/0), 2.29 eV above the valence-band top and 2.46 eV below the conduction-band bottom. That isn't among the levels above, since the state at a charge of +1 misses being stable by 0.40 eV where it comes nearest. In that state, with one unpaired electron and 88% of the atoms' spin on one N and two O, one H atom nearby moves 3.8 Å, into the empty site, and then has 1 O at 0.97 Å.", "No run was made at a negative charge, since the search stops where PBEsol shows no level of the defect's own for more electrons, so such a state isn't ruled out."]}, "run_times": {"this_property": ["Our DFT code, r²SCAN single point (12 atoms, 112 k-points): 6 s on 4 vCPUs (AMD EPYC).", "Our DFT code, HSE06 single point with band energies (12 atoms, 54 k-points, bands at 2 k-points): 23 s on 16 vCPUs (AMD EPYC).", "Our DFT code, r²SCAN single point with band energies (12 atoms, 200 k-points, bands at 4 k-points): 7 s on 4 vCPUs (AMD EPYC).", "Our DFT code, r²SCAN DFPT Γ-point phonons, permittivity and Born charges with their ground state (12 atoms, 112 k-points, further k-points of its own for the field's response): 17 s on 16 vCPUs (AMD EPYC).", "pydefect, finite-size charge corrections, 10 runs: 2 to 3 s each on 4 vCPUs, summing to 22 s.", "Its runs, timed or not, include those on the perfect crystal, and any on an element, but not those behind its hull of competing phases."]}}